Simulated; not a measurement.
{"formula": "C8H5F", "space_group": "P2_1", "property": "effective masses", "method": {"name": "r²SCAN+rVV10 without spin–orbit coupling or phonons, as the bare bands' conductivity masses, averaged over each edge's carriers at 300 K", "program": "The DFT code and BoltzTraP2 26.3.1"}, "notes": ["A carrier's mass is the harmonic mean over directions.", "The distance to the next band is the least at one k-point, among the states within 0.1 eV of the edge.", "A density-of-states mass gives the effective density of states at 300 K, and can lie under the conductivity mass where a band isn't parabolic.", "Coordinates of k are in the reciprocal axes of the conventional cell.", "The remaining notes are on the crystal's structure and ground state.", "In a crystal of molecules, the gap in r²SCAN+rVV10 was typically 35 to 45% narrower than by G₀W₀ in our tests."], "values": {"electron_mass_mₑ": 3.1, "electron_masses_by_direction_mₑ": {"at 18° from c": 1.9, "along b": 3.0, "at 18° from the normal to the bc plane": 9.3}, "electron_density_of_states_mass_mₑ": 4.4, "effective_density_of_conduction_states_at_300_K_per_cm3": 2.3e+20, "conduction_bottom_at": "zone-boundary point k = (0.5, 0, −0.5)", "distance_to_the_next_conduction_band_eV": 0.11, "hole_mass_mₑ": 15, "hole_masses_by_direction_mₑ": {"at 8° from [101]": 8.4, "along b": 20, "at 10° from [10−1]": 31}, "hole_density_of_states_mass_mₑ": 11, "effective_density_of_valence_states_at_300_K_per_cm3": 9.4e+20, "valence_top_at": "zone-boundary point k = (0.5, 0, 0)", "distance_to_the_next_valence_band_eV": 0.0}, "structure": {"cell": {"a": 6.962, "b": 5.862, "c": 7.206, "beta": 104.1}, "sites": [["C", "2a", -0.0068, 0, 0.3496], ["C", "2a", 0.1112, 0.8675, 0.3128], ["C", "2a", 0.1859, 0.5032, 0.1805], ["C", "2a", 0.2493, 0.7111, 0.2702], ["C", "2a", 0.3139, 0.3473, 0.132], ["C", "2a", 0.4155, 0.1025, 0.7335], ["C", "2a", 0.4535, 0.7573, 0.3137], ["C", "2a", 0.4851, 0.8988, 0.825], ["H", "2a", 0.1048, 0.6231, 0.6155], ["H", "2a", 0.2552, 0.1906, 0.0613], ["H", "2a", 0.2591, 0.1418, 0.6999], ["H", "2a", 0.3834, 0.7792, 0.8654], ["H", "2a", 0.5057, 0.9168, 0.3843], ["F", "2a", 0.009, 0.9551, 0.8608]], "relaxed_in": "r²SCAN+rVV10", "starting_structure": "a measured one from the Crystallography Open Database"}, "ground_state": {"method": "r²SCAN+rVV10", "program": "dft", "energy_above_hull_meV_per_atom": 354, "magnetic_order": "none"}, "notes_on_the_results": {"notes": ["The remaining notes are on the crystal's structure and ground state.", "Its volume ends 6% smaller than in the measured structure from which it began. The calculation leaves out thermal and zero-point expansion."], "on_the_method": {"known_error": "We have no test on crystals of molecules or on bands as narrow as its electrons' and holes', whose masses depend strongly on the functional, and whose real carriers often hop as small polarons."}}, "run_times": {"this_property": ["r²SCAN+rVV10 single point with band energies, 5 runs (28 atoms, 36 k-points): from 9 s (bands at 63 k-points) to 22 s (bands at 320 k-points) on 16 vCPUs, summing to 85 s.", "r²SCAN+rVV10 single point with band energies (28 atoms, 36 k-points, bands at 1 k-point): 12 s on 4 vCPUs (Intel Xeon).", "BoltzTraP2, band interpolation and Boltzmann transport (28 atoms, 6 bands, 461 irreducible k-points): 6 s on 4 vCPUs (AMD EPYC).", "Together these used 24 vCPU-minutes."]}}